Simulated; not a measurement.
{"material": "amorphous SiO₂/largely crystalline HfO₂ with an oxide layer of 75% Dy and 25% Ge", "family": "dipole layers between amorphous silica and largely crystalline hafnia", "design": {"dopant": "Ge", "codopant": "Dy", "share": 75}, "added_cations_1e14_per_cm2": {"Dy": 5.44, "Ge": 1.81}, "method": "Learned potentials made this structure. NEP89 quenched the two films, and PET-MAD relaxed them, and then, with every mass set to 25 u, melted the middle of the stack at 5000 K, held it at 3200 K for 4.5 ps, cooled it to 1400 K in 9 ps and then to 100 K, and relaxed it. r²SCAN in our DFT code at 500 eV (PAW, Γ point, dipole correction) then relaxed it for up to 12 steps, towards 0.12 eV/Å. Atoms tagged 0 stayed where the potentials put them, and those tagged 2 moved as one body. The undoped stacks' and crystalline oxides' values were calculated beforehand in our DFT code, with the same PAW files. A threshold shift is the vacuum step of a blank, which is the same stack with a layer of HfO₂, less this stack's. The learned potential is poor for open 4f shells, so it melted Y in place of Dy, and only the DFT relaxation tells the two apart. There Dy is trivalent, with its 4f electrons held in the core, so their levels are left out of the gap.", "check_against_measurements": "This method missed its check: for six elements, differences between mean shifts were 0.32 V off, where 0.25 was allowed and predicting no change gives 0.44. That supports a large change's direction, and not its size. The other quantities are unchecked. Measured with Dy alone, in other stacks: about −0.25 V from a 1 nm cap, of which an unknown share reached the interface (Van Elshocht et al., Journal of Vacuum Science and Technology B 27, 209, 2009). No measured shift was compared for Ge.", "limits": "There is no silicon channel, gate metal or fixed charge, and the layer was put at the interface by hand. The potentials have no explicit long-range electrostatics. PET-MAD's energies favour large dipoles more than r²SCAN's do, so it probably exaggerates differences between layers. The slab's free faces can set its gap. The melt's height is fixed by an assumed volume for each oxide, which the added thickness mostly repeats.", "note": "This is one small glass. Its step scatters from glass to glass by 0.6 to 1.2 V, depending on the layer, so only the mean of many is a prediction. A state's shares are as our DFT code divides it among the atoms, and another division would give other shares.", "caution": "Some of these results are doubtful; see the notes after them.", "zero_of_the_shifts": "The blank only adds HfO₂ to HfO₂, which should shift nothing, yet its vacuum step lies 0.26 ± 0.05 V from that of the stack with no layer, for an unknown cause. So the zero of these shifts is unsure by about that much, and those from the blank were mostly more negative than the measured ones.", "threshold_shift_of_all_cells_V": {"mean": -0.312, "standard_error": 0.073, "cells": 125, "mean_from_the_stack_with_no_layer": -0.043}, "r2SCAN": {"vacuum_step_hafnia_less_silica_eV": -0.855, "slab_gap_eV": 4.192, "highest_filled_state_shares": {"O": 0.94, "Si": 0.0, "Hf": 0.03, "Dy": 0.03, "Ge": 0.0}, "lowest_empty_state_shares": {"O": 0.4, "Si": 0.0, "Hf": 0.59, "Dy": 0.0, "Ge": 0.0}, "threshold_shift_V": -0.785, "largest_force_left_eV_per_angstrom": 0.113, "dopants": {"Dy": {"effective_coordination_number": 5.36, "oxygen_bond_angstrom": 2.275, "share_of_its_oxygens_on_Si": 0.35, "share_of_its_oxygens_on_Hf": 0.65}, "Ge": {"effective_coordination_number": 3.87, "oxygen_bond_angstrom": 1.764, "share_of_its_oxygens_on_Si": 0.33, "share_of_its_oxygens_on_Hf": 0.0}}, "Si_O_Si_bridges": 41, "oxygens_on_one_Si": 14, "O_O_bonds": 0}, "HSE06_on_that_structure": {"vacuum_step_hafnia_less_silica_eV": -0.95, "slab_gap_eV": 5.184}, "structure_from_the_learned_potentials": {"cell_angstrom": [10.5, 10.5, 29.0], "elements": "O O Si O Si O Si O O O O Si O Si O O Si O O O O O O Si O O O O Si O O O Si Si Si O O Si O O Si O Si O O Si Si O O Si O Si Si O Si Si O O O O O O O O O O O Si O O Si Si O O Hf Hf O O O Hf Hf O O O O Hf Hf O Hf O Hf Hf O O O O O O O Hf Hf O O O O O O O O O Hf Hf O O O Hf Hf O O Hf O Hf O O O O Hf O Hf Hf O Hf Hf O O O O O Hf O Hf O O O O Dy O O O Ge Dy O Dy Dy O Dy O O O O Ge O Dy O O", "tags": "000011001110110101010000001100001000010110110011101011110100011001001010111221221112122122212111212211112111122112121222212221112221122212121221111111111111111111111", "positions_angstrom": [[2.664, 7.051, 7.49], [5.564, 3.476, 7.962], [6.219, 0.589, 6.991], [2.446, 10.055, 8.901], [5.711, 3.967, 11.47], [6.0, 9.484, 9.624], [6.163, 3.412, 6.461], [1.375, 8.033, 5.457], [3.67, 9.361, 14.418], [6.73, 7.001, 10.171], [9.944, 8.4, 11.728], [8.824, 4.387, 7.279], [7.078, 4.252, 10.748], [5.787, 1.118, 12.242], [7.292, 1.156, 8.104], [0.632, 5.811, 11.409], [5.41, 6.345, 5.968], [4.167, 7.342, 9.7], [6.736, 7.254, 5.658], [0.352, 10.278, 10.139], [0.376, 8.959, 7.709], [8.032, 5.595, 7.959], [9.531, 3.603, 8.519], [0.558, 3.048, 8.541], [3.46, 4.846, 8.54], [6.916, 9.828, 6.257], [5.667, 2.706, 12.628], [6.505, 1.228, 10.791], [0.179, 8.973, 6.11], [4.008, 6.889, 5.273], [3.392, 2.081, 8.562], [5.607, 4.732, 5.644], [0.546, 4.132, 11.471], [7.649, 8.38, 6.449], [3.836, 6.4, 8.417], [9.908, 4.815, 6.138], [5.872, 1.86, 5.994], [9.72, 10.028, 11.268], [5.21, 6.528, 7.566], [1.17, 7.81, 9.808], [3.967, 5.684, 16.534], [7.77, 8.082, 8.059], [5.492, 8.095, 10.307], [9.196, 6.647, 10.014], [9.162, 8.438, 5.811], [3.307, 0.58, 7.939], [7.908, 6.8, 9.026], [1.356, 3.627, 12.776], [9.509, 3.853, 11.898], [0.934, 4.253, 6.033], [5.687, 5.083, 12.703], [4.21, 3.451, 8.825], [7.087, 0.249, 9.629], [6.496, 0.331, 13.471], [1.076, 9.282, 9.119], [6.913, 0.84, 15.027], [0.987, 2.714, 5.411], [4.522, 3.575, 10.438], [1.383, 4.032, 7.562], [1.86, 5.415, 5.4], [4.829, 0.07, 7.687], [1.013, 3.337, 10.092], [8.394, 10.082, 10.282], [2.594, 0.757, 6.484], [7.766, 3.491, 6.479], [2.25, 8.947, 12.388], [0.278, 0.039, 5.604], [2.464, 6.873, 5.87], [6.596, 10.307, 16.247], [0.528, 1.597, 7.793], [0.056, 7.192, 10.781], [1.073, 1.298, 6.263], [4.854, 10.406, 20.028], [9.785, 3.368, 20.113], [0.895, 3.072, 17.455], [2.488, 8.634, 23.306], [1.018, 8.636, 21.912], [7.141, 1.918, 18.858], [8.989, 8.645, 21.705], [2.49, 1.632, 23.305], [6.424, 6.681, 18.036], [10.236, 10.414, 20.117], [7.998, 10.112, 18.918], [1.343, 10.385, 23.726], [7.931, 4.1, 14.043], [2.489, 5.13, 23.303], [10.406, 3.383, 22.19], [4.843, 3.457, 19.962], [7.743, 5.135, 23.29], [3.787, 6.882, 23.676], [5.152, 6.884, 22.2], [6.003, 3.343, 18.066], [3.786, 10.383, 23.681], [7.173, 4.796, 18.906], [2.18, 3.776, 19.055], [10.279, 8.434, 17.837], [8.989, 1.634, 21.708], [5.914, 2.119, 15.262], [1.021, 5.132, 21.907], [5.15, 10.384, 22.203], [3.501, 5.139, 19.66], [7.911, 6.96, 16.759], [10.371, 6.824, 19.994], [4.856, 6.989, 16.614], [3.735, 8.638, 21.72], [4.968, 6.712, 20.014], [8.644, 6.664, 14.166], [4.16, 4.722, 15.226], [5.773, 8.585, 18.446], [6.264, 8.635, 21.907], [5.153, 3.383, 22.2], [9.222, 8.657, 19.548], [9.751, 2.05, 17.733], [6.267, 1.632, 21.913], [1.747, 1.351, 18.116], [10.408, 6.884, 22.189], [3.99, 8.53, 19.445], [9.04, 6.887, 23.658], [6.596, 10.382, 23.725], [7.742, 8.635, 23.292], [8.992, 5.136, 21.705], [8.765, 5.33, 15.636], [1.342, 3.384, 23.727], [9.038, 10.387, 23.668], [3.739, 1.631, 21.719], [3.202, 9.573, 17.998], [0.834, 6.685, 17.895], [1.954, 2.538, 15.825], [7.744, 1.633, 23.296], [10.404, 10.387, 22.193], [3.787, 3.379, 23.676], [6.149, 0.066, 18.214], [9.07, 1.498, 19.454], [6.267, 5.135, 21.906], [6.597, 3.387, 23.721], [1.345, 6.881, 23.721], [2.538, 6.923, 19.134], [9.037, 3.386, 23.661], [8.978, 5.234, 19.636], [3.738, 5.13, 21.72], [5.948, 3.938, 14.516], [1.02, 1.635, 21.911], [6.598, 6.886, 23.72], [7.888, 7.128, 19.477], [5.139, 8.379, 11.878], [1.805, 4.678, 14.648], [1.026, 9.356, 15.221], [2.106, 6.751, 14.132], [10.203, 5.013, 18.021], [2.065, 8.443, 14.128], [2.548, 0.363, 16.383], [2.35, 5.646, 16.781], [8.041, 5.502, 12.231], [9.402, 8.363, 15.686], [4.595, 4.923, 17.895], [9.677, 2.426, 13.693], [4.778, 1.654, 17.791], [8.472, 1.167, 14.981], [10.293, 3.959, 15.421], [9.74, 0.569, 12.452], [3.926, 9.421, 12.631], [6.788, 4.462, 16.366], [3.348, 1.685, 19.493], [10.496, 6.606, 16.005], [4.288, 0.524, 12.074]]}, "structure_after_r2SCAN": {"cell_angstrom": [10.5, 10.5, 29.0], "elements": "O O Si O Si O Si O O O O Si O Si O O Si O O O O O O Si O O O O Si O O O Si Si Si O O Si O O Si O Si O O Si Si O O Si O Si Si O Si Si O O O O O O O O O O O Si O O Si Si O O Hf Hf O O O Hf Hf O O O O Hf Hf O Hf O Hf Hf O O O O O O O Hf Hf O O O O O O O O O Hf Hf O O O Hf Hf O O Hf O Hf O O O O Hf O Hf Hf O Hf Hf O O O O O Hf O Hf O O O O Dy O O O Ge Dy O Dy Dy O Dy O O O O Ge O Dy O O", "tags": "000011001110110101010000001100001000010110110011101011110100011001001010111221221112122122212111212211112111122112121222212221112221122212121221111111111111111111111", "positions_angstrom": [[2.664, 7.051, 7.49], [5.564, 3.476, 7.962], [6.219, 0.589, 6.991], [2.446, 10.055, 8.901], [5.671, 3.923, 11.402], [6.013, 9.434, 9.558], [6.163, 3.412, 6.461], [1.375, 8.033, 5.457], [3.679, 9.25, 14.297], [6.777, 6.964, 10.167], [9.941, 8.317, 11.675], [8.824, 4.387, 7.279], [7.02, 4.128, 10.635], [5.65, 1.075, 12.13], [7.292, 1.156, 8.104], [0.651, 5.745, 11.393], [5.41, 6.345, 5.968], [4.192, 7.32, 9.705], [6.736, 7.254, 5.658], [0.352, 10.215, 10.12], [0.376, 8.959, 7.709], [8.032, 5.595, 7.959], [9.531, 3.603, 8.519], [0.558, 3.048, 8.541], [3.46, 4.846, 8.54], [6.916, 9.828, 6.257], [5.546, 2.653, 12.552], [6.465, 1.175, 10.739], [0.179, 8.973, 6.11], [4.008, 6.889, 5.273], [3.392, 2.081, 8.562], [5.607, 4.732, 5.644], [0.534, 4.064, 11.397], [7.649, 8.38, 6.449], [3.836, 6.4, 8.417], [9.908, 4.815, 6.138], [5.872, 1.86, 5.994], [9.703, 9.927, 11.21], [5.21, 6.528, 7.566], [1.194, 7.753, 9.768], [3.861, 5.334, 16.269], [7.77, 8.082, 8.059], [5.535, 8.06, 10.28], [9.24, 6.587, 9.964], [9.162, 8.438, 5.811], [3.307, 0.58, 7.939], [7.939, 6.799, 9.009], [1.275, 3.447, 12.674], [9.48, 3.787, 11.699], [0.934, 4.253, 6.033], [5.709, 5.06, 12.597], [4.21, 3.451, 8.825], [7.085, 0.208, 9.591], [6.292, 0.328, 13.399], [1.101, 9.24, 9.11], [6.872, 0.728, 14.913], [0.987, 2.714, 5.411], [4.442, 3.552, 10.433], [1.383, 4.032, 7.562], [1.86, 5.415, 5.4], [4.829, 0.07, 7.687], [1.073, 3.301, 10.048], [8.387, 10.021, 10.223], [2.594, 0.757, 6.484], [7.766, 3.491, 6.479], [2.305, 8.7, 12.264], [0.278, 0.039, 5.604], [2.464, 6.873, 5.87], [6.512, 10.063, 15.961], [0.528, 1.597, 7.793], [0.094, 7.125, 10.75], [1.073, 1.298, 6.263], [4.764, 9.954, 19.693], [9.727, 2.885, 19.7], [0.73, 2.669, 17.194], [2.39, 8.146, 22.924], [0.92, 8.149, 21.53], [6.978, 1.45, 18.507], [8.89, 8.157, 21.323], [2.392, 1.144, 22.923], [6.39, 6.218, 17.672], [10.105, 9.931, 19.744], [7.887, 9.656, 18.541], [1.244, 9.897, 23.344], [7.91, 3.956, 13.827], [2.391, 4.642, 22.921], [10.308, 2.895, 21.808], [4.72, 2.957, 19.555], [7.645, 4.647, 22.908], [3.689, 6.394, 23.293], [5.054, 6.396, 21.818], [5.866, 2.839, 17.633], [3.688, 9.895, 23.299], [7.08, 4.252, 18.517], [2.036, 3.368, 18.746], [10.265, 8.053, 17.56], [8.891, 1.146, 21.326], [6.046, 2.11, 15.391], [0.923, 4.644, 21.525], [5.052, 9.896, 21.82], [3.421, 4.676, 19.291], [7.964, 6.776, 16.538], [10.264, 6.349, 19.629], [4.713, 6.654, 16.394], [3.637, 8.15, 21.338], [4.899, 6.221, 19.627], [8.684, 6.501, 13.95], [4.038, 4.411, 14.939], [5.73, 8.136, 18.132], [6.166, 8.147, 21.524], [5.055, 2.895, 21.817], [9.069, 8.192, 19.187], [9.582, 1.592, 17.358], [6.168, 1.144, 21.531], [1.564, 0.939, 17.814], [10.31, 6.396, 21.806], [3.921, 8.063, 19.079], [8.941, 6.399, 23.276], [6.498, 9.894, 23.342], [7.643, 8.147, 22.909], [8.894, 4.648, 21.323], [8.772, 5.134, 15.428], [1.244, 2.896, 23.344], [8.94, 9.899, 23.286], [3.64, 1.143, 21.337], [3.149, 9.22, 17.717], [0.754, 6.304, 17.672], [1.896, 2.279, 15.61], [7.646, 1.145, 22.914], [10.306, 9.899, 21.811], [3.688, 2.892, 23.293], [6.003, -0.394, 17.913], [8.938, 1.012, 19.073], [6.168, 4.647, 21.523], [6.499, 2.9, 23.339], [1.247, 6.393, 23.339], [2.444, 6.509, 18.886], [8.939, 2.898, 23.279], [8.845, 4.736, 19.272], [3.64, 4.642, 21.337], [5.928, 3.882, 14.348], [0.922, 1.147, 21.528], [6.5, 6.398, 23.337], [7.777, 6.6, 19.186], [5.232, 8.364, 11.846], [1.678, 4.489, 14.524], [1.032, 9.078, 15.011], [2.356, 6.516, 14.054], [10.015, 4.659, 17.611], [2.15, 8.185, 14.006], [2.588, 0.135, 16.116], [2.275, 5.267, 16.613], [8.051, 5.426, 12.059], [9.456, 8.122, 15.437], [4.513, 4.454, 17.53], [9.594, 2.314, 13.502], [4.559, 1.165, 17.414], [8.413, 1.027, 14.776], [10.208, 3.658, 15.215], [9.714, 0.438, 12.398], [3.923, 9.33, 12.526], [6.71, 4.558, 16.08], [3.21, 1.213, 19.164], [10.561, 6.291, 15.681], [4.18, 0.438, 11.896]]}, "notes_on_the_results": {"known_limit": "Where our DFT code holds a lanthanide's 4f shell in the core, it uses pslibrary's PAW files with an added f projector. That projector was set by agreement with VASP, so a repeat in VASP isn't wholly independent. "}, "run_times": ["melt and quench of 2 cells with the learned potential PET-MAD, 64 runs (165 atoms): 2,456 to 5,057 s each on 4 vCPUs (AMD EPYC, Intel Xeon).", "r²SCAN relaxation in our DFT code, 128 runs (165 atoms): 150 to 1,393 s each on 16 vCPUs (AMD EPYC, Intel Xeon).", "HSE06 single point in our DFT code, 3 runs (165 atoms): 461 to 1,679 s each on 16 vCPUs (AMD EPYC, Intel Xeon)."]}